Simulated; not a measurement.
{"formula": "RbGdNiO3", "space_group": "Cmcm", "property": "electric field gradients and quadrupole couplings", "method": {"name": "r²SCAN+U (U = 2.4 eV on Ni)", "program": "our DFT code", "known_error": "In our tests on 74 crystals, none a known magnet or with a U, 83 quadrupole couplings lay typically 10% from the measured ones, but small ones can be far off, and in four salts with nearly degenerate d orbitals Fe's Mössbauer splittings were mostly 1.6 to 3 times too large."}, "notes": ["The gradients are for atoms at rest. Vzz is the tensor's principal value of largest size. A coupling is the size of eQVzz/h, for the isotope's tabulated quadrupole moment Q (Stone, IAEA, INDC(NDS)-0833, 2021). A site's number counts its element's sites in the structure's order.", "Spin–orbit coupling is left out, which can move the gradients at and beside Gd. In our tests it moved some heavy elements' by next to nothing, and Bi's in Bi₂Se₃ by over half.", "The gradient at Ni is less sure than the known error says. In our repeats of gradients over 0.3 × 10²¹ V/m² that passed our other checks, our DFT code's and VASP's sizes differed by over a quarter at 17 of 48 sites of Ni and 12 of 44 of Ir, against 4% of all others.", "The gradient at Gd is less sure than the known error says: in our tests on three metals, Gd's was 0.4 to 1.6 times the measured one.", "The gradients are those of the magnetic state, whose order, uneven filling of the orbitals or slight distortion can give a site a gradient or an asymmetry that the structure's symmetry forbids. Where it makes a site's atoms differ, the largest is given. An NQR line leaves out the hyperfine field of that order, which would split it.", "The remaining notes are on the crystal's structure and ground state.", "In our tests on oxides, the gap in r²SCAN with a U missed measured ones by 0.5 eV on average, and was about as often too wide as too narrow.", "r²SCAN+U can choose the wrong magnetic order, or give one to a crystal that really has none."], "caution": "The crystal's structure or ground state is in some doubt; see the notes after the results.", "structure": {"cell": {"a": 3.53, "b": 12.688, "c": 9.312}, "sites": [["Rb", "4c", 0, 0.2807, 0.25], ["Gd", "4a", 0, 0, 0], ["Ni", "4c", 0, 0.5564, 0.25], ["O", "4c", 0, 0.9712, 0.25], ["O", "8f", 0, 0.3907, 0.5575]], "relaxed_in": "r²SCAN+U (U = 2.4 eV on Ni)", "starting_structure": "a calculated one from the Open Quantum Materials Database"}, "values": {"sites": {"Rb": {"Vzz_1e21_V_per_m2": 5.52, "asymmetry": 0.19, "Vzz_axis": "along a", "isotope": "87Rb", "quadrupole_coupling_size_MHz": 17.8, "highest_NQR_line_MHz": 8.96}, "Gd": {"Vzz_1e21_V_per_m2": 20.9, "asymmetry": 0.53, "isotope": "155Gd", "quadrupole_coupling_size_MHz": 642, "highest_NQR_line_MHz": 336}, "Ni": {"Vzz_1e21_V_per_m2": -14.5, "asymmetry": 0.31, "isotope": "61Ni", "quadrupole_coupling_size_MHz": 56.8, "highest_NQR_line_MHz": 28.9}, "O1": {"Vzz_1e21_V_per_m2": 6.38, "asymmetry": 0.76, "isotope": "17O", "quadrupole_coupling_size_MHz": 3.95, "highest_NQR_line_MHz": 1.09}, "O2": {"Vzz_1e21_V_per_m2": 5.45, "asymmetry": 0.19, "isotope": "17O", "quadrupole_coupling_size_MHz": 3.38, "highest_NQR_line_MHz": 1.01}}}, "ground_state": {"method": "r²SCAN+U", "program": "our DFT code", "energy_above_hull_meV_per_atom": 146, "magnetic_order": "antiferromagnetic"}, "notes_on_the_results": {"notes": ["The remaining notes are on the crystal's structure and ground state.", "In rougher runs, whose k-points may differ, another magnetic order lies only 1.1 meV per Gd or Ni atom above the one that is given, and has a gap in r²SCAN+U that is about 0.6 eV narrower.", "The electrons with a U may settle in several states, and this is the lowest that a search found in this cell."]}, "run_times": {"this_property": ["Our DFT code, r²SCAN+U single point with electric field gradients (24 atoms, 96 k-points, spin-polarised): 46 s on 16 vCPUs (Intel Xeon)."]}}